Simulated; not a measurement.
{"formula": "Tl2PbUSe4", "space_group": "P2/m", "property": "orbital make-up of the electronic states", "method": {"name": "r²SCAN+rVV10, with Löwdin's projections of the states", "program": "our DFT code", "known_error": "In our tests on 61 crystals, our DFT code and VASP agreed within 0.05 eV on a centre and 1 point on a share nine times in ten, but another choice of orbitals often changes a share by 10 to 60% of itself, and typically moves a centre by 0.1 eV, or by 0.3 for an early metal's d and 0.7 for a metal's p."}, "notes": ["Our DFT code projects the states on free atoms' orbitals, made orthogonal by Löwdin's method, and our own script averages over energy, so counts and shares are approximate.", "A shell's centre is the mean energy of the middle 80% of its filled states, over all its element's atoms, and its marks are the means around their 10% and 90% points. Its count includes its share of the bonds, so a formally empty shell has one too.", "Energies are from the valence-band top, and states are counted down to −12 eV, or −17 for Tl 6s, Tl 6p, Pb 6s, Pb 6p, U 6d and Se 4p. A shell may have gaps between its marks, so its centre is a mean and needn't be a level. Weight in a distant band can pull a mark far out, and the centre too.", "In reality the 5f states of U are much changed by spin–orbit coupling and by correlation, which are left out, so their figures are only a rough guide.", "The shares of the highest filled and the lowest empty state are means over any states that are degenerate with them. Those within 0.3 eV can differ, since a flatter band nearby can outweigh that state.", "The rest of the states lies in shells that aren't named, such as most elements' outer s, or in no orbital, as between the atoms. Most metals' empty p shells aren't projected on, so their neighbours' counts and shares take in part of that weight.", "The d shell of U is wide enough to take in part of the neighbours' states, so its weight in the filled states can be too high.", "These states are calculated without spin–orbit coupling, which would split Pb 6p, Se 4p and Tl 6p, and could mix or swap the make-up of the band edges.", "The remaining notes are on the crystal's structure and ground state.", "A partly filled 5f shell has several states in r²SCAN, and a calculation can end in one that is up to 0.1 eV per atom above the lowest, with another gap and another ranking of the magnetic orders.", "The ground state's moments on uranium are the spins alone, without the orbital moments that spin–orbit coupling brings. The real moments on uranium, and their order, may be quite different, or they may vanish.", "r²SCAN puts the filled 5f levels of uranium too high and the empty ones too low, so the real gap may be much wider than r²SCAN's. The ground state leaves out spin–orbit coupling, which may narrow or close its gap.", "r²SCAN+rVV10 can choose the wrong magnetic order, or give one to a crystal that really has none."], "caution": "The crystal's structure or ground state is in some doubt; see the notes after the results.", "values": {"filled_shells": {"Tl 6s": {"electrons_per_atom": 1.9, "centre_eV": -4.9, "lower_mark_eV": -6.1, "upper_mark_eV": -1.3}, "Tl 6p": {"electrons_per_atom": 0.9, "centre_eV": null, "lower_mark_eV": null, "upper_mark_eV": -1.7}, "Pb 6s": {"electrons_per_atom": 1.9, "centre_eV": -7.27, "lower_mark_eV": -9.4, "upper_mark_eV": -1.3}, "Pb 6p": {"electrons_per_atom": 1.6, "centre_eV": null, "lower_mark_eV": null, "upper_mark_eV": -1.9}, "U 6d": {"electrons_per_atom": 2.3, "centre_eV": null, "lower_mark_eV": null, "upper_mark_eV": -1.3}, "U 5f": {"electrons_per_atom": 2.9, "centre_eV": -0.78, "lower_mark_eV": -2.2, "upper_mark_eV": -0.2}, "Se 4p": {"electrons_per_atom": 4.5, "centre_eV": -2.53, "lower_mark_eV": -4.6, "upper_mark_eV": -1.2}}, "shares_within_0.3_eV_of_the_valence_band_top_percent": {"U 5f": 79, "Se 4p": 14, "U 6d": 3, "Tl 6s": 1, "Tl 6p": 1, "Pb 6p": 1, "the rest": 1}, "shares_within_0.3_eV_of_the_conduction_band_bottom_percent": {"U 5f": 77, "Se 4p": 13, "Tl 6p": 6, "Pb 6p": 1, "U 6d": 1, "the rest": 3}, "shares_of_the_highest_filled_state_percent": {"U 5f": 81, "Se 4p": 18, "the rest": 1}, "shares_of_the_lowest_empty_state_percent": {"U 5f": 84, "Tl 6p": 7, "Se 4p": 6, "the rest": 3}, "other_spins_edge_below_the_valence_band_top_eV": 0.17, "other_spins_edge_above_the_conduction_band_bottom_eV": 0.61, "top_and_bottom_have_opposite_spins": false}, "structure": {"cell": {"a": 7.447, "b": 4.288, "c": 7.924, "beta": 107.75}, "sites": [["Tl", "1a", 0, 0, 0], ["Tl", "1e", 0.5, 0.5, 0], ["Pb", "1f", 0, 0.5, 0.5], ["U", "1g", 0.5, 0, 0.5], ["Se", "2m", 0.2628, 0, 0.714], ["Se", "2n", 0.28, 0.5, 0.29]], "relaxed_in": "r²SCAN+rVV10", "starting_structure": "a calculated one from the Alexandria database"}, "ground_state": {"method": "r²SCAN+rVV10", "program": "our DFT code", "energy_above_hull_meV_per_atom": 0, "magnetic_order": "ferromagnetic", "kind_of_order_is_decided_in_this_method": false}, "notes_on_the_results": {"notes": ["Part of Tl 6p lies far down, among the s bands, which pull its lower mark down to −12.8 eV, and can pull its centre too, which comes out at −4.48 eV, so neither is given as a value.", "Part of Pb 6p lies far down, among the s bands, which pull its lower mark down to −11.9 eV, and can pull its centre too, which comes out at −3.95 eV, so neither is given as a value.", "Part of U 6d lies far down, among the s bands, which pull its lower mark down to −12.8 eV, and can pull its centre too, which comes out at −4.22 eV, so neither is given as a value.", "The remaining notes are on the crystal's structure and ground state.", "The magnetic order is undecided, since the states that were compared may fill their orbitals differently."]}, "run_times": {"this_property": ["Our DFT code, r²SCAN+rVV10 single point with density of states (8 atoms, 112 k-points, 832-point k-mesh for the density of states, spin-polarised): 2.4 min on 16 vCPUs (Intel Xeon)."]}}